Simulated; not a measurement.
{"material": "amorphous Si₇₆P₂₄ oxide", "family": "silicate glasses and oxynitrides", "design": {"base": "Si", "second": "P", "second_percent": 24, "third": null, "third_percent": 0, "fourth": null, "fourth_percent": 0, "nitrogen": 0}, "nominal_atomic_percent": {"O": 67.95, "P": 7.69, "Si": 24.36}, "method": "One cell of this glass, which learned potentials quenched from the melt and DFT then relaxed. One cell's values scatter about the glass's. Springs kept the hot anions from pairing. So fast a quench leaves more disorder than a real glass has, and the composition may really crystallise or unmix. VASP then calculated the cells in r²SCAN+rVV10 at one k-point, without spin. A cell counts as relaxed if no force is over 0.15 eV/Å. A learned potential proposes how the ions follow a strain or a field, and directions in which it slides are pinned. That can leave one cell's modulus a fifth too high. The moduli are Voigt's averages, an upper bound. Neighbours are counted within 1.32 times the cation's usual distance to its three nearest anions, and their means are over the cations. The mean bond length averages each kind of bond's median. The formation energy is from the elements' crystals and molecules, whose runs had their own cutoff and k-meshes, with no correction. The electrons' responses are plain r²SCAN's. The spectrum is of independent electrons on a finer mesh, with the empty bands raised by HSE06's shift. Tauc's line is fitted where α is 30,000 to 200,000 per cm, and no gap is given where it ends well below the cells' lowest transitions. The index is at 633 nm, from ε∞ in a finite field, with that spectrum's dispersion.", "check_against_measurements": {"summary": "Against measurements on dense films and bulk glasses of oxides and oxynitrides, this method's mean error, and its root-mean-square error in a change, were: density 1% low and 5% (45 cases); Young's modulus 18% low and 21% (29 cases); index 1% high and 3% (34 cases); dielectric constant κ 3% low and 37% (76 cases); Tauc gap 13% low and 23% (31 cases, and 1 with no value). Over amorphous materials of all sorts, they were 1% high and 2% for 50 bond lengths, and 1% high and 13% for 53 coordination numbers. No formation energy or thermal conductivity was compared.", "properties": {"density": {"bar": "met", "least_change_taken_as_resolved": "12%"}, "Young's modulus": {"bar": "missed, with an error in a change of 21% (23% among films), against a bar of 11% and 64% for predicting no change", "least_change_taken_as_resolved": "26%"}, "refractive index": {"bar": "missed, with an error in a change of 4.1% among films, against a bar of 3.5% and 19% for predicting no change", "least_change_taken_as_resolved": "7%"}, "dielectric constant κ": {"bar": "missed, with an error in a change of 37% (45% among films), against a bar of 15% and 90% for predicting no change", "least_change_taken_as_resolved": "57%"}, "Tauc gap": {"bar": "missed, with an error in a change of 23%, against a bar of 9% and 39% for predicting no change", "least_change_taken_as_resolved": "26%"}, "mean bond length": {"bar": "missed, with an error in a change of 2.7% among films, against a bar of 2% and 22% for predicting no change", "least_change_taken_as_resolved": "4%"}, "mean coordination number": {"bar": "missed, with an error in a change of 13% (15% among films), against a bar of 10% and 69% for predicting no change", "least_change_taken_as_resolved": "17%"}}}, "atoms_in_the_cell": {"O": 70, "P": 8, "Si": 25}, "density_g_per_cm3": 2.517, "youngs_modulus_gpa": 75.277, "mean_coordination": 4.03, "mean_bond_length_angstrom": 1.606, "formation_energy_ev_per_atom": -2.774, "static_dielectric_constant": 4.386, "refractive_index": 1.522, "tauc_gap_ev": 7.934, "bulk_modulus_gpa": 41.737, "shear_modulus_gpa": 31.381, "electronic_dielectric_constant": 2.29, "hse06_gap_between_levels_at_gamma_ev": 6.453, "failures": [], "structure_from_the_learned_potential": {"cubic_cell_side_angstrom": 11.086, "positions_angstrom": {"O": [[9.047, 7.894, 8.153], [2.17, 10.598, 9.178], [8.602, 10.519, 2.425], [8.094, 10.227, 8.812], [8.009, 1.383, 10.619], [8.502, 1.823, 3.808], [10.344, 0.162, 4.227], [6.437, 0.816, 8.885], [2.826, 11.009, 6.478], [1.528, 1.187, 4.84], [6.564, 7.87, 9.023], [6.931, 8.408, 1.85], [0.627, 0.762, 10.827], [5.779, 0.927, 6.504], [10.685, 6.89, 11.073], [4.207, 7.32, 9.727], [3.805, 2.225, 1.933], [5.366, 1.991, 11.0], [5.645, 9.635, 3.487], [11.052, 7.149, 6.47], [5.167, 6.163, 7.685], [0.814, 2.069, 8.627], [5.606, 3.585, 6.759], [9.2, 6.803, 2.101], [2.139, 6.142, 0.307], [5.364, 7.104, 3.38], [7.516, 8.213, 4.252], [8.407, 4.022, 6.259], [3.678, 3.903, 11.069], [6.529, 5.696, 5.563], [0.321, 2.221, 2.86], [6.045, 5.599, 9.919], [10.343, 2.877, 10.446], [7.541, 4.174, 3.647], [9.021, 5.98, 4.629], [9.499, 9.052, 5.873], [6.87, 2.062, 1.926], [10.414, 4.072, 7.887], [1.537, 4.402, 9.554], [5.926, 2.339, 4.36], [3.715, 0.119, 4.171], [1.204, 10.767, 2.642], [7.827, 10.718, 4.931], [1.451, 3.908, 1.29], [4.211, 9.009, 5.524], [0.007, 7.214, 3.895], [3.654, 2.161, 5.57], [2.721, 8.626, 7.643], [7.046, 8.922, 6.755], [9.914, 0.636, 9.204], [0.184, 9.345, 7.909], [7.481, 4.032, 0.163], [4.102, 1.572, 8.262], [1.172, 8.364, 1.408], [4.851, 10.222, 7.894], [1.846, 6.298, 5.274], [1.702, 4.065, 6.866], [10.711, 4.776, 2.942], [6.665, 10.755, 0.725], [2.702, 10.337, 0.631], [1.447, 8.165, 9.874], [3.884, 4.996, 5.618], [3.164, 9.01, 2.909], [8.222, 6.395, 10.685], [8.379, 2.147, 8.045], [1.411, 8.816, 5.159], [8.062, 4.722, 8.811], [8.825, 8.845, 0.378], [1.849, 4.006, 4.096], [3.0, 1.628, 10.661]], "P": [[5.411, 6.802, 9.111], [6.306, 8.204, 3.25], [2.932, 0.849, 5.274], [0.848, 7.463, 5.189], [7.523, 5.071, 10.241], [3.985, 2.43, 0.492], [10.878, 1.663, 9.822], [5.236, 0.689, 7.997]], "Si": [[8.841, 3.665, 7.79], [8.798, 0.259, 3.81], [7.672, 8.793, 8.26], [0.553, 0.804, 3.559], [0.863, 3.688, 8.247], [9.227, 7.255, 0.542], [7.772, 9.717, 1.287], [9.978, 6.145, 3.347], [1.129, 7.373, 0.127], [7.949, 9.217, 5.47], [0.87, 3.747, 2.786], [5.276, 5.15, 6.411], [3.686, 9.644, 6.905], [8.197, 0.826, 9.083], [7.868, 4.941, 5.044], [4.122, 9.605, 4.029], [10.224, 8.388, 7.159], [2.046, 9.611, 1.913], [6.747, 1.323, 0.508], [2.153, 4.564, 11.062], [2.161, 0.268, 10.594], [2.29, 4.739, 5.49], [1.598, 9.177, 8.674], [5.306, 2.317, 5.819], [7.179, 2.629, 3.373]]}}, "structure_relaxed_by_dft": {"cubic_cell_side_angstrom": 11.095, "positions_angstrom": {"O": [[9.048, 7.895, 8.148], [2.165, 10.61, 9.18], [8.608, 10.521, 2.426], [8.103, 10.235, 8.808], [8.009, 1.383, 10.628], [8.502, 1.83, 3.804], [10.348, 0.169, 4.23], [6.444, 0.805, 8.892], [2.841, 11.021, 6.481], [1.538, 1.177, 4.843], [6.571, 7.876, 9.03], [6.937, 8.415, 1.852], [0.624, 0.76, 10.834], [5.78, 0.931, 6.517], [10.697, 6.893, 11.082], [4.214, 7.326, 9.729], [3.794, 2.198, 1.922], [5.361, 1.992, 11.009], [5.659, 9.63, 3.493], [11.065, 7.165, 6.465], [5.192, 6.176, 7.698], [0.806, 2.071, 8.643], [5.608, 3.594, 6.771], [9.207, 6.805, 2.102], [2.145, 6.151, 0.306], [5.395, 7.094, 3.385], [7.536, 8.224, 4.242], [8.404, 4.025, 6.263], [3.678, 3.898, 11.085], [6.531, 5.705, 5.569], [0.326, 2.224, 2.866], [6.06, 5.615, 9.924], [10.355, 2.87, 10.471], [7.541, 4.183, 3.648], [9.027, 5.985, 4.637], [9.503, 9.066, 5.877], [6.86, 2.066, 1.928], [10.415, 4.07, 7.901], [1.537, 4.402, 9.568], [5.93, 2.345, 4.368], [3.729, 0.122, 4.181], [1.209, 10.777, 2.651], [7.826, 10.731, 4.928], [1.454, 3.916, 1.297], [4.227, 9.022, 5.532], [11.091, 7.236, 3.902], [3.654, 2.163, 5.58], [2.723, 8.632, 7.649], [7.048, 8.928, 6.752], [9.919, 0.645, 9.216], [0.182, 9.349, 7.916], [7.475, 4.021, 0.145], [4.116, 1.569, 8.282], [1.17, 8.38, 1.407], [4.854, 10.232, 7.907], [1.828, 6.292, 5.263], [1.692, 4.069, 6.871], [10.729, 4.788, 2.96], [6.669, 10.765, 0.725], [2.703, 10.35, 0.628], [1.45, 8.173, 9.882], [3.879, 5.009, 5.64], [3.177, 9.027, 2.905], [8.239, 6.378, 10.696], [8.377, 2.15, 8.048], [1.433, 8.813, 5.153], [8.066, 4.729, 8.818], [8.827, 8.841, 0.371], [1.857, 3.996, 4.105], [3.0, 1.63, 10.66]], "P": [[5.421, 6.812, 9.12], [6.319, 8.204, 3.252], [2.94, 0.849, 5.277], [0.851, 7.471, 5.184], [7.523, 5.07, 10.244], [3.979, 2.425, 0.488], [10.886, 1.664, 9.836], [5.244, 0.686, 8.007]], "Si": [[8.841, 3.67, 7.793], [8.802, 0.263, 3.808], [7.674, 8.799, 8.259], [0.552, 0.804, 3.564], [0.86, 3.692, 8.256], [9.236, 7.252, 0.541], [7.778, 9.722, 1.283], [9.985, 6.157, 3.355], [1.133, 7.383, 0.128], [7.954, 9.228, 5.465], [0.874, 3.752, 2.795], [5.278, 5.163, 6.421], [3.691, 9.65, 6.913], [8.2, 0.828, 9.088], [7.869, 4.949, 5.048], [4.133, 9.612, 4.032], [10.231, 8.397, 7.159], [2.05, 9.624, 1.915], [6.745, 1.328, 0.509], [2.157, 4.571, 11.077], [2.162, 0.269, 10.597], [2.287, 4.742, 5.495], [1.597, 9.184, 8.68], [5.31, 2.324, 5.828], [7.178, 2.638, 3.372]]}}, "run_times": ["melt and quench on the learned potential PET-MAD-S 1.6, 4 runs (100 to 103 atoms): 3,250 to 6,116 s each on 4 vCPUs (AMD EPYC, Intel Xeon).", "r²SCAN+rVV10 relaxation in VASP, 6 runs (100 to 103 atoms): 242 to 366 s each on 16 vCPUs (AMD EPYC, Intel Xeon).", "r²SCAN response to a field in VASP, 4 runs (100 to 103 atoms): 932 to 1,949 s each on 16 vCPUs (AMD EPYC).", "r²SCAN response to a field in VASP (again, by damped steps, as the Born charges had missed their sum rule), 3 runs (100 to 103 atoms): 948 to 2,890 s each on 16 vCPUs (AMD EPYC, Intel Xeon).", "r²SCAN+rVV10 force constants in VASP, 4 runs (100 to 103 atoms): 463 to 660 s each on 16 vCPUs (AMD EPYC).", "r²SCAN+rVV10 elastic constants in VASP, 6 runs (100 to 103 atoms): 590 to 1,178 s each on 16 vCPUs (AMD EPYC, Intel Xeon).", "HSE06 levels in VASP, 4 runs (100 to 103 atoms): 118 to 162 s each on 16 vCPUs (AMD EPYC, Intel Xeon).", "r²SCAN optical spectrum in VASP, 4 runs (100 to 103 atoms): 437 to 870 s each on 16 vCPUs (AMD EPYC, Intel Xeon).", "melt and quench on the learned potential PET-MAD-S 1.6 (with VASP's single points, to correct its pressure), 2 runs (103 atoms): 4,843 to 6,406 s each on 4 vCPUs (AMD EPYC)."]}